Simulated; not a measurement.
{"formula": "Sr3BrCl5", "space_group": "C2/m", "property": "refractive index and optical absorption", "method": {"name": "r²SCAN+rVV10 by independent particles, moved to HSE06's gap, without excitons, local fields, phonons or spin–orbit coupling", "program": "dft", "known_error": "In our tests on 54 crystals with direct gaps over 1.2 eV, it missed the refractive index measured below the gap by 3% on average, while Abbe numbers were about a quarter too high, and absorption near the edge was often only half the measured."}, "notes": ["The onsets rest on HSE06's gap, which is too narrow in such halides, and leave out excitons, which lower a real edge and so take back part of that error. In our tests on five, that gap lay from 1.5 eV under the measured edge of absorption to 0.3 above it.", "The remaining notes are on the crystal's structure and ground state.", "The gap of a halide in r²SCAN+rVV10 is typically 25 to 35% too narrow, by our tests."], "values": {"refractive_index_at_long_wavelengths": 1.63, "electronic_permittivity": 2.64, "refractive_index_at_589_nm": 1.65, "refractive_index_at_589_nm_by_polarisation": {"along b": 1.63, "at 22° from c": 1.64, "at 44° from a": 1.66}, "birefringence_at_long_wavelengths": 0.031, "birefringence_at_589_nm": 0.033, "abbe_number": 45, "onset_of_direct_absorption_at_1_per_μm_eV": 6.58, "onset_above_band_gap_eV": 0.3, "onset_of_direct_absorption_at_10_per_μm_eV": 7.3, "direct_absorption_at_589_nm_per_μm": 0, "efficiency_of_an_ideal_solar_cell_0.5_μm_thick_by_direct_absorption_percent": 0.0}, "structure": {"cell": {"a": 13.197, "b": 9.38, "c": 10.581, "beta": 111.96}, "sites": [["Sr", "2a", 0, 0, 0], ["Sr", "2c", 0, 0, 0.5], ["Sr", "4i", 0.3311, 0, 0.8304], ["Sr", "4i", 0.3467, 0, 0.3222], ["Br", "4i", 0.1133, 0, 0.3044], ["Cl", "4g", 0, 0.3075, 0], ["Cl", "4i", 0.2294, 0, 0.03], ["Cl", "4i", 0.4226, 0, 0.6197], ["Cl", "8j", 0.1601, 0.195, 0.6754]], "relaxed_in": "r²SCAN+rVV10", "starting_structure": "a calculated one from the Alexandria database"}, "ground_state": {"method": "r²SCAN+rVV10", "program": "dft", "energy_above_hull_meV_per_atom": 93, "magnetic_order": "none"}, "notes_on_the_results": {"notes": ["Every transition is moved up by 0.72 eV, which makes the least direct gap 6.28 eV, as in HSE06. That is also its band gap.", "The transition across r²SCAN+rVV10's least direct gap, at Γ, is forbidden or nearly so: its Kane energy 2|p|²/m is under 0.01 eV. The first transition at that point whose mean Kane energy is 1 eV or more lies 0.29 eV higher.", "Some polarisation reaches 1 per μm at 6.42 eV, and at 6.65 eV all of them do, a spread of 0.23 eV. The first polarisation lies along b and the last at 41° from a, 90° apart.", "Up to 13 eV, the mean ε₂, smoothed by 0.1 eV, has a peak of 4.6 at 8.7 eV."]}, "run_times": {"this_property": ["HSE06 single point with band energies (18 atoms, 12 k-points, bands at 3 k-points): 23 s on 16 vCPUs (Intel Xeon).", "r²SCAN+rVV10 single point with independent-particle optics (18 atoms, 32 k-points, 16-point k-mesh for the optics, 215 bands, k·p interpolation between the k-points): 29 s on 16 vCPUs (Intel Xeon).", "r²SCAN+rVV10 single point with independent-particle optics (18 atoms, 32 k-points, 1 k-point for the optics, 94 empty bands): 25 s on 16 vCPUs (Intel Xeon).", "Together these used 21 vCPU-minutes."]}}